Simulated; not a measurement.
{"formula": "HfRhPdZn", "space_group": "I-4m2", "property": "Bader charges", "method": {"name": "r²SCAN, with Bader's analysis of the density", "program": "our DFT code", "known_error": "In our tests on over 100 crystals, our DFT code's and VASP's mean charges of an element differed by 0.01 e in the median, and by about 0.3 e at most, in perchlorates, where our DFT code's match a calculation with all the electrons."}, "notes": ["A Bader charge is not an oxidation state: in a salt it's usually smaller, and in an alloy it also counts how the atoms share the space.", "Our own script averages the atoms' charges, and gives any maximum of the density on a bond between two like atoms of a non-metal or metalloid to those atoms.", "Electrons between the atoms, as in an electride, count as an atom's unless the density has a maximum there.", "The values leave out spin–orbit coupling."], "structure": {"cell": {"a": 4.149, "c": 7.182}, "sites": [["Hf", "2a", 0, 0, 0], ["Rh", "2c", 0, 0.5, 0.25], ["Pd", "2d", 0, 0.5, 0.75], ["Zn", "2b", 0, 0, 0.5]], "relaxed_in": "r²SCAN", "starting_structure": "a calculated one from the Alexandria database"}, "values": {"mean_charges_e": {"Hf": 1.74, "Rh": -1.02, "Pd": -0.88, "Zn": 0.16}, "mean_basin_volumes_Å3": {"Hf": 12.5, "Rh": 18.8, "Pd": 18.0, "Zn": 12.6}}, "ground_state": {"method": "r²SCAN", "program": "our DFT code", "energy_above_hull_meV_per_atom": 12, "magnetic_order": "none"}, "run_times": {"this_property": ["Our DFT code, r²SCAN single point with Bader charges (4 atoms, 3,456 k-points): 36 s on 4 vCPUs (AMD EPYC)."]}}